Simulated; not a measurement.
{"formula": "Sc2NbGa3", "space_group": "Cmmm", "property": "magnetic ground state among collinear orders", "method": {"name": "r²SCAN", "program": "dft", "known_error": "On metals with no moment on V to Ni or in an f shell in our tests, it told rightly whether a magnet has a net moment or is an antiferromagnet in 4 of 7, gave moments to 7 of 18 that have no magnetic order, and made weak magnets' moments several times too large. Its competing phases and elements may have used any of our builds. Put on one zero, their energies agreed within 0.13 meV per atom in nine of ten, but about one magnetic run in fifty ended in another state."}, "notes": ["The moments are spins alone, and a site's is that within a sphere whose radius is about 0.4 of its atom's shortest bond."], "caution": "Some of these results are doubtful; see the notes after them.", "structure": {"cell": {"a": 4.204, "b": 12.568, "c": 3.991}, "sites": [["Sc", "4i", 0, 0.3352, 0], ["Nb", "2a", 0, 0, 0], ["Ga", "2c", 0.5, 0, 0.5], ["Ga", "4j", 0, 0.1621, 0.5]], "relaxed_in": "r²SCAN", "starting_structure": "a calculated one from the Alexandria database"}, "values": {"magnetic_order": "antiferromagnetic", "kind_of_order_is_decided_in_this_method": true, "net_moment_μB_per_formula_unit": 0.0, "site_moments_μB": {"Sc": [0.08, -0.08], "Nb": [0.24, -0.24]}, "list_of_orders": [{"order": "the ground state's order (spins opposed in all of the Nb–Nb pairs at 3.98 Å)", "energy_meV_per_magnetic_atom": -6.2}, {"order": "parallel spins (0.1 μB on Nb)", "energy_meV_per_magnetic_atom": 0}]}, "ground_state": {"method": "r²SCAN", "program": "dft", "energy_above_hull_meV_per_atom": 122}, "notes_on_the_results": {"notes": ["By their coarse meshes of k-points, the list's energies can be several meV off.", "Spins are opposed in all of the Nb–Nb pairs at 3.99 Å and in none at 4.20 Å. The spins form alternating (001) layers, 4.0 Å apart. Only some starts reach its moments, and DFT often gives such a metal moments that the real one lacks, so this one's may not be real.", "This is the lowest state found from seven collinear starts. The list's distances and energies, per Nb, are from rougher runs with fewer k-points, on the structure relaxed from parallel spins. With the two compared states relaxed and with the full k-points, this state lies 7.8 meV per Nb below the state without moments."]}}